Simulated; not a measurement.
{"subject": "Diffusion of one O adatom on bare NiAl(110)", "series": ["Adatoms on bare NiAl(110), in which the adatom changes", "O adatoms on bare faces of compounds and semiconductors, in which the substrate changes"], "substrate": "The cell has Al₃₂Ni₃₂ and one adatom, in 11.43 × 9.90 Å at 125°, and is 21.6 Å high. The slab was cut from the bulk crystal, with 4 atomic layers. The lowest 2 are held at the bulk's places. Its lattice constants are r²SCAN+rVV10's. The clean slab was relaxed in each semilocal method, also from one random shake, which found nothing lower by over 0.02 eV.", "method": {"r²SCAN+rVV10": "Plane-wave PAW in the DFT code, with a cutoff of 570 eV (the middle of a smooth one), 3 × 3 k-points centred on Γ, Gaussian smearing of 0.15 eV extrapolated to zero, and a dipole correction. Sites and saddles were run without spin, unless a test of each found a lower magnetic state. Each site and saddle is converged to 0.03 eV/Å on DFT's own forces, and each saddle's DFT curvature along its path is negative or nearly zero, unless a doubt says otherwise. Forces had an SCF tolerance of 1e-6 eV an atom, which is looser than the default. Each energy had the default, and the program's search for lower electronic states.", "rev-vdW-DF2": "Converged in the same way in the same cell, with a cutoff of 510 eV. Its points began at r²SCAN+rVV10's, and it had no search of its own for other sites or paths.", "RPBE": "Converged in the same way in the same cell, with a cutoff of 510 eV. Its points began at r²SCAN+rVV10's, and it had no search of its own for other sites or paths.", "search": "The learned potential PET-MAD-S v1.6.0, corrected to this case's 10 r²SCAN+rVV10 points, proposed the structures. From 5 unlike places it found 3 sites and traced 6 paths between sites. Exchange with the surface's atoms isn't covered. Every energy here is DFT's, but which sites a saddle joins, and the stability of each point in other directions, rest on that corrected potential.", "left_out": "The energies have no zero-point or thermal part, and no spin–orbit coupling. The cell is neutral, and the surface has no defects but those named."}, "known_errors": ["Against 87 measured barriers on flat faces, mostly of metals, r²SCAN+rVV10's median error is 26% (0.08 eV), more often too high than too low, which misses our mark of 20%. Between cases that share an adatom or a substrate and differ by over 0.1 eV, it has the right order in 169 of 186 pairs, with a mean error of 47% of the mean difference. The measurements have errors too, and those of different laboratories sometimes differ severalfold. Only 9 of them aren't on metals (Ge(001), Si(001), TiO2(110), graphene), and there the median error is 31% (0.09 eV), or 26% in PBEsol.", "Against 26 measured adsorption energies of metal atoms, nearly all on metals, r²SCAN+rVV10's median error is 26% (0.53 eV; always guessing the measured median gives 15%), and it binds too strongly in 21. That misses our mark of 10%.", "A harder search from other starts, begun on another potential, was made for 19 random cases of this sort (4 slower ones, on the less symmetric faces above all, had not ended, and may do worse). It changed 1 of 18 barriers by over 0.03 eV (+0.12 eV), and 3 more had a value in only one of the searches. Rearranged structures are only met by chance, and it met one over 0.1 eV below the usual search's lowest in 4 of those cases. In one its lowest site was 0.1 eV (3%) lower.", "Thicker or wider slabs of this sort weren't tried with an adatom."], "meanings": "An adsorption energy is from the clean slab and the free atom, and is negative where the atom binds. A barrier for hopping is the highest saddle on the lowest route that was found from the adatom's lowest site to a copy of it, less that site's energy. A structure counts as rearranged, and not as a site, if an atom of the slab has left its place, or if the adatom lies over 2 Å below where it would touch the slab from above (by covalent radii).", "energies_eV": {"barrier for hopping, in the easiest direction": {"r²SCAN+rVV10": 0.977, "rev-vdW-DF2": 0.933, "RPBE": 0.903}, "adsorption energy": {"r²SCAN+rVV10": -6.116, "rev-vdW-DF2": -6.264, "RPBE": -5.585}}, "agreement_between_methods": ["The barrier for hopping spans 0.074 eV among these 3 methods, or 8% of their mean size.", "The adsorption energy spans 0.679 eV among these 3 methods, or 11% of their mean size.", "They agree on the sign of each energy that more than one of them gives."], "rates_per_second": {"about": "At 25, 100, 250 and 400 °C, for crossing one copy of that saddle from the site that its barrier counts from, by transition-state theory with no tunnelling or recrossing. Every method takes r²SCAN+rVV10's prefactors, which treat the adatom alone, on a held slab, as a quantum harmonic oscillator. The prefactors haven't been checked against measurements, and an error of 0.1 eV in a barrier changes a rate 49-fold at 25 °C and 5.6-fold at 400 °C.", "hopping, in the easiest direction": {"prefactor": "8.9e12, 8.7e12, 8.6e12, 8.6e12 (from vibrations of 9.6, 14.1 and 15.8 THz at the site, and 14.1 and 17.8 THz across the saddle)", "r²SCAN+rVV10": "2.7e-4, 5.6e-1, 3.3e3, 4.2e5", "rev-vdW-DF2": "1.5e-3, 2.2e0, 8.9e3, 8.9e5", "RPBE": "4.8e-3, 5.6e0, 1.7e4, 1.5e6", "fastest_over_slowest": "18, 10, 5.2, 3.6"}}, "routes_in_r²SCAN+rVV10": {"barrier for hopping, in the easiest direction": "Routes of this height span the whole plane. On the corrected potential one of them has 2 moves, of 1.6 and 1.6 Å, and advances by (2.9, 0.0) Å."}, "sites_and_saddles_in_r²SCAN+rVV10": {"lowest site": {"nearest_neighbours_A": "2 Al at 1.80, 1 Ni at 1.96", "height_over_the_clean_slab's_outermost_atom_A": 1.0, "most_displaced_atom_of_the_slab": "Ni, by 0.16 Å", "adatom's_Bader_charge_e": -1.57, "adatom's_Hirshfeld_moment_muB": 0.0, "change_in_the_work_function_eV": 0.05, "atoms_around_the_adatom_A": "O 0.00 0.00 0.00; Al 1.43 -0.59 -0.92; Al -1.43 -0.59 -0.92; Ni 0.00 1.59 -1.15; Ni 0.00 -2.68 -1.24; Ni 0.00 -0.59 -3.14; Ni 2.90 1.46 -1.22; Ni -2.91 1.46 -1.22; Al -1.42 1.45 -3.08; Al 1.42 1.45 -3.08; Al 1.46 3.52 -1.00; Al -1.47 3.52 -1.01; Ni 2.84 -2.57 -1.19; Ni -2.84 -2.57 -1.19"}, "saddle of the hop": {"energy_over_the_lowest_site_eV": 0.977, "nearest_neighbours_A": "1 Al at 1.73, 1 Ni at 1.84", "height_over_the_clean_slab's_outermost_atom_A": 1.1, "most_displaced_atom_of_the_slab": "Al, by 0.21 Å", "adatom's_Bader_charge_e": -1.35, "adatom's_Hirshfeld_moment_muB": 0.0, "change_in_the_work_function_eV": 0.16, "adatom's_rough_share_of_the_motion_along_the_path": 0.87, "atoms_around_the_adatom_A": "O 0.00 0.00 0.00; Al 0.62 -1.25 -1.04; Ni -0.73 1.14 -1.25; Ni 1.97 1.01 -1.27; Al -2.22 -1.01 -1.11; Al 0.63 3.13 -1.12; Al 0.60 0.97 -3.23; Ni -0.82 -1.07 -3.21; Ni -0.90 -3.10 -1.34; Al 3.46 -1.03 -1.12; Ni 1.98 -1.05 -3.18; Al -2.27 3.01 -1.11; Ni 2.08 -3.10 -1.31; Al -2.24 0.98 -3.17; Ni -3.72 0.97 -1.31"}, "other site 1": {"energy_over_the_lowest_site_eV": 0.643, "nearest_neighbours_A": "1 Al at 1.75, 2 Ni at 1.94", "height_over_the_clean_slab's_outermost_atom_A": 1.01, "most_displaced_atom_of_the_slab": "Al, by 0.22 Å", "adatom's_Bader_charge_e": -1.33, "adatom's_Hirshfeld_moment_muB": 0.0, "change_in_the_work_function_eV": 0.12, "atoms_around_the_adatom_A": "O 0.00 0.00 0.00; Al 0.00 1.48 -0.93; Ni -1.34 -0.82 -1.13; Ni 1.34 -0.82 -1.13; Al 0.00 -2.90 -1.03; Al 0.00 -0.74 -3.14; Al 2.87 1.27 -1.05; Al -2.87 1.27 -1.05; Ni -1.40 1.29 -3.11; Ni 1.40 1.29 -3.11; Ni -1.49 3.33 -1.23; Ni 1.49 3.33 -1.23; Al -2.85 -2.75 -1.01; Al 2.85 -2.75 -1.01"}}, "clean_surface": {"work_function_eV": {"r²SCAN+rVV10": 4.87, "rev-vdW-DF2": 4.87, "RPBE": 4.61}, "top_layer's_d_band_centre_from_the_Fermi_level_eV": {"r²SCAN+rVV10": {"Ni": -1.64}}}, "free_atom": {"moment_muB": {"r²SCAN+rVV10": 2.0, "rev-vdW-DF2": 2.0, "RPBE": 2.0}}, "run_times": ["r²SCAN+rVV10 relaxation of a clean slab (64 atoms): 407 s on 16 vCPUs (AMD EPYC).", "search for sites and paths on the learned potential PET-MAD-S v1.6.0 (65 atoms): 226 s on 8 vCPUs (AMD EPYC).", "r²SCAN+rVV10 single points that steer the search in the DFT code (65 atoms): 15 s on one H100.", "search for sites and paths on the learned potential PET-MAD-S v1.6.0, corrected to the DFT points so far, 2 runs (65 atoms): 213 to 223 s each on 8 vCPUs (AMD EPYC).", "r²SCAN+rVV10 points that settle a minimum, and its search for lower states, in the DFT code, 2 runs (65 atoms): 38 s each on one H100.", "r²SCAN+rVV10 points that settle a saddle, and its search for lower states, in the DFT code (65 atoms): 41 s on one H100.", "r²SCAN+rVV10 single point of a clean slab, with the search for lower states, in the DFT code (64 atoms): 1,189 s on 16 vCPUs (Intel Xeon).", "r²SCAN+rVV10 states of a free atom in the DFT code (1 atoms): 51 s on 8 vCPUs (AMD EPYC).", "r²SCAN+rVV10 single points for the adatom's vibrations in the DFT code, 2 runs (65 atoms): 20 to 29 s each on one H100.", "rev-vdW-DF2 relaxation of a clean slab, 2 runs (64 atoms): 36 to 160 s each on 16 vCPUs (AMD EPYC).", "rev-vdW-DF2 single point of a clean slab, with the search for lower states, in the DFT code (64 atoms): 18 s on one H100.", "rev-vdW-DF2 states of a free atom in the DFT code (1 atoms): 38 s on 8 vCPUs (AMD EPYC).", "rev-vdW-DF2 points that settle a minimum, and its search for lower states, in the DFT code (65 atoms): 30 s on one H100.", "rev-vdW-DF2 points that settle a saddle, and its search for lower states, in the DFT code (65 atoms): 37 s on one H100.", "RPBE relaxation of a clean slab, 2 runs (64 atoms): 27 to 177 s each on 16 vCPUs (AMD EPYC).", "RPBE single point of a clean slab, with the search for lower states, in the DFT code (64 atoms): 25 s on one H100.", "RPBE states of a free atom in the DFT code (1 atoms): 16 s on 8 vCPUs (AMD EPYC).", "RPBE points that settle a minimum, and its search for lower states, in the DFT code (65 atoms): 41 s on one H100.", "RPBE points that settle a saddle, and its search for lower states, in the DFT code (65 atoms): 39 s on one H100."]}